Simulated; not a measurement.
{"formula": "Ca2InBiSb", "space_group": "P2_1/m", "property": "plasma frequency and Fermi velocity", "method": {"name": "r²SCAN+rVV10", "program": "The DFT code and BoltzTraP2 26.3.1", "known_error": "In our tests on 28 metals, its plasma frequencies missed the measured ones by 13% in the median and were mostly too high, most of all in the magnets Fe and FeSn, at 1.7 and 2.6 times the measured."}, "notes": ["BoltzTraP2 interpolated the bands from 506 irreducible k-points. The sums over the Fermi surface are at 300 K, without spin–orbit coupling. The plasma frequency is Drude's, unscreened. All electrons are taken to have one mean free path λ, which isn't calculated. Correlations that make electrons heavier are left out."], "structure": {"cell": {"a": 8.662, "b": 4.512, "c": 8.73, "beta": 116.11}, "sites": [["Ca", "2e", 0.037, 0.25, 0.3213], ["Ca", "2e", 0.5726, 0.25, 0.7089], ["In", "2e", 0.6152, 0.25, 0.0837], ["Bi", "2e", 0.1488, 0.25, 0.9937], ["Sb", "2e", 0.7237, 0.25, 0.4408]], "relaxed_in": "r²SCAN+rVV10", "starting_structure": "a calculated one from the Alexandria database"}, "values": {"plasma_frequency_eV": 4.1, "rms_fermi_velocity_1e5_m_per_s": 10.6, "resistivity_times_mean_free_path_1e-16_ohm_m2": 32.0, "lowest_plasma_frequency_eV": 0.53, "highest_plasma_frequency_eV": 5.18, "resistivity_times_mean_free_path_along_best_axis_1e-16_ohm_m2": 20.2, "resistivity_times_mean_free_path_along_worst_axis_1e-16_ohm_m2": null}, "ground_state": {"method": "r²SCAN+rVV10", "program": "dft", "energy_above_hull_meV_per_atom": 32, "magnetic_order": "none"}, "notes_on_the_results": {"notes": ["The plasma frequency is 5.18 eV along a, 4.83 along b and 0.53 normal to the ab plane, with a root mean square of 4.10. On their own k-mesh, these sums have 0.18 states per eV and atom at the Fermi level.", "The resistivity times λ is 20.2 × 10⁻¹⁶ Ω m² along a, 22.9 along b and 1500 normal to the ab plane, with a harmonic mean of 32.0. A product of over 999 isn't given as a value, since it is only rough, and the k-mesh's noise can make it far too low."]}, "run_times": {"this_property": ["r²SCAN+rVV10 single point with band energies, 5 runs (10 atoms, 144 k-points): from 13 s (bands at 78 k-points) to 29 s (bands at 320 k-points) on 16 vCPUs, summing to 1.9 min.", "BoltzTraP2, band interpolation and Boltzmann transport, 3 runs (10 atoms, 3 bands): from 3 s (78 irreducible k-points) to 4 s (506 irreducible k-points) on 4 vCPUs (AMD EPYC), summing to 11 s.", "Together these used 31 vCPU-minutes."]}}